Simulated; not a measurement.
{"formula": "Fe4Ni5Pt4", "space_group": "I4/m", "property": "magnetocrystalline anisotropy and orbital moments", "method": {"name": "r²SCAN with spin–orbit coupling, in the projected form, by second variation, summed by tetrahedra, without the spins' canting", "program": "dft", "known_error": "On 20 ferromagnetic metals in our tests, given their measured structures and orders, it had the measured easy direction for 16 and the anisotropy constant within a factor of two for 10, but another order can reverse its sign. r²SCAN has no unique form for spins that can tilt. On 60 random magnets with small cells, in the DFT code but with smearing, older PAW data and coarser k-meshes, the spin–orbit part in its multicollinear form, which we trust less, differed from the projected form's by a median of 21%, and had the other sign for 6."}, "notes": ["The anisotropy field is 2K/M, the magnetic hardness is √(K/μ₀M²), and the bound on the energy product is for a coercivity as large as that field.", "With so heavy an element, second variation can be a third off a self-consistent result.", "The anisotropy is for 0 K, and includes the dipolar energy. We haven't tested the orbital moments against measurements.", "An element's sites are numbered as they come in the structure.", "The remaining notes are on the crystal's structure and ground state.", "r²SCAN puts the magnetic metals Cr, Fe and Co too low in energy beside many of their compounds, so one that has been made can seem unstable, most of all where that element is among its competing phases.", "r²SCAN can give a metal moments that are too large, or that the real one lacks, and can choose the wrong order."], "values": {"anisotropy_constant_MJ_per_m3": 1.72, "anisotropy_energy_meV_per_magnetic_atom": 0.2, "easy_axis": "c", "direction_is_clear_of_the_k_point_error": true, "anisotropy_field_T": 3.4, "magnetic_hardness_parameter": 1.16, "bound_on_the_energy_product_kJ_per_m3": 321, "spin_magnetisation_T": 1.27, "orbital_moments_μB": {"spins along c": {"Fe": 0.064, "Ni1": 0.04, "Ni2": 0.038, "Pt": 0.084}, "spins along a": {"Fe": 0.063, "Ni1": 0.044, "Ni2": 0.038, "Pt": 0.087}}}, "structure": {"cell": {"a": 9.427, "c": 3.713}, "sites": [["Fe", "8h", 0.139, 0.2217, 0], ["Ni", "2a", 0, 0, 0], ["Ni", "8h", 0.319, 0.4555, 0], ["Pt", "8h", 0.0909, 0.6273, 0]], "relaxed_in": "r²SCAN", "starting_structure": "a calculated one from the Alexandria database"}, "ground_state": {"method": "r²SCAN", "program": "dft", "energy_above_hull_meV_per_atom": 60, "magnetic_order": "ferromagnetic"}, "notes_on_the_results": {"notes": ["Spin–orbit coupling is added to the collinear state by second variation. In r²SCAN the spin moments within atomic spheres are Fe 3.27, Ni1 0.85, Ni2 0.84, Pt 0.37 μB. The magnetic atoms are taken to be those of Fe, Ni1 and Ni2.", "The easy axis is c. Spins at right angles to it, along a, cost 0.197 meV per magnetic atom more, so K = 1.72 MJ/m³, to within about 0.07 from the k-points and how they are summed.", "In meV per magnetic atom, the energy along a less that along c is made of +0.174 from spin–orbit coupling in second variation with smearing, +0.017 from removing the smearing and +0.006 from the dipolar fields between the atoms (without a sample's shape). Half the change in each element's spin–orbit energy is Fe +0.060, Ni +0.059, Pt +0.111. That splits what two elements cause together equally between them, and would add up to the first part if second order were exact.", "Orbital moments are means over a site's atoms, projected on orthogonalised (Löwdin) atomic orbitals, in second variation, and positive where parallel to the atom's spin.", "The dipolar part is summed over the spin density of the run without spin–orbit coupling. It leaves out each atom's field on itself, taking an atom to be all the points that lie nearest to it.", "In its projected form, r²SCAN sees the spin density only along the direction that is being tested, so a tilt of the spins away from that direction has no exchange field. Symmetry lets the spins cant when they lie along some of these directions. The projected form leaves out the energy of that canting, which can exceed the whole anisotropy, and reverse its sign.", "The finest k-mesh has 10,125 points. The directions' energies are summed on it by tetrahedra, which have no smearing but converge more slowly with the k-mesh. The density, the spin and orbital moments and the elements' shares have a Gaussian smearing of 0.1 eV. The PAW data and the cutoff, of 627 eV, are the defaults of the DFT code."]}, "run_times": {"this_property": ["r²SCAN single point (13 atoms, 375 k-points, spin-polarised): 45 s on 8 vCPUs (Intel Xeon).", "NumPy and SciPy, dipolar sum over the spin density: 6 s on 8 vCPUs (Intel Xeon).", "r²SCAN single point with force-theorem magnetic anisotropy, continued from the converged state, 2 runs (13 atoms, 375 k-points, spin-polarised): 7.6 min (3,000-point k-mesh for the non-self-consistent bands) and 20 min (10,125-point k-mesh for the non-self-consistent bands) on 8 vCPUs (Intel Xeon).", "Together these used 3.8 vCPU-hours."]}}